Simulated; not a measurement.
{"reaction": "[Ni(H₂O)₆]²⁺ + HS⁻ ⇌ [Ni(HS)(H₂O)₅]⁺ + H₂O", "what": "Binding of HS⁻, to give Ni(II) with 1 × sulfide, at a net charge of +1", "ligand": {"name": "sulfide", "as_a_neutral_molecule": "H₂S", "SMILES_without_its_movable_protons,_and_with_its_donors_numbered": "[S-2:1]"}, "about": "An equilibrium in water at 25 °C and infinite dilution, of the sort that decides what wet etches, cleans and polishes dissolve and keep in solution. A complex here has one central atom, and is given in its lowest form found, with whatever number of bound waters that has. Ions and ligands are crossed to fill series, so many of these species would really precipitate, polymerise or react further, or form too slowly to be seen, and none of that is considered.", "series": ["Binding of HS⁻, to give M(II) with 1 × sulfide, at a net charge of +1", "Binding of L, with a charge of −1, to give Ni(II) with 1 × L, at a net charge of +1", "Binding of HS⁻, to give Ni(II) with n × sulfide, at a net charge of +2 − n"], "method": {"solvent": "There are two models of the water, both inside a continuum. The fuller one gives each solute 12 explicit outer waters, beyond any that are bound to its centre. The other has no outer waters. The continuum has no hydrogen bonds, and hydrates small or highly charged ions too weakly, so without outer waters a reaction that neutralises charge is often too favourable by many powers of ten.", "structures": "The learned potential OrbMol-v2, with a cheap continuum and corrections from DFT, searched the number of bound waters, the donors, the protons' places, the shape and the conformation. The lowest forms were then relaxed in B3LYP-D4 by PySCF, in C-PCM water with SMD's radii, with def2-SVP on H to F, def2-TZVP on heavier atoms (less the main groups' f functions), and diffuse functions on N, chalcogens and halogens. They were ranked by their free energy in ωB97M-V, the main method, less 8 kJ/mol for each bound water, which is our estimate of its gain from outer waters. The lowest was given outer waters, as were any close second and any likely form with one or two more bound waters, which may last only among outer ones. The lowest of those was then taken, by that method and the potential's vibrations, or by DFT's own where those were in doubt. It's used in every method. The model with no outer waters uses the form from which that cluster was begun, which needn't be its own lowest. Except under its clusters, a species is described below as it is with no outer waters.", "outer_waters": "The learned potential searched about 250 arrangements of the outer waters on that form, and B3LYP-D4 relaxed the whole of the likeliest cluster in which the solute keeps its protons and ligands. Its vibrations are from one-sided differences of DFT's forces, less the potential's estimate of their anharmonic error. A solute X has the chemical potential of X(H₂O)₁₂, less that of (H₂O)₁₂ at a twelfth of the liquid's concentration. One minimum so stands for the liquid's many arrangements. Bound waters may come off as it relaxes, which leaves more than 12 outer ones, and those further ones are subtracted at water's own chemical potential. The solute's conformation isn't searched again among the waters, so it may keep an inner hydrogen bond that they would really open. A free ligand, or an ion with only water's ligands, usually has the mean of two or three independent searches. Any CCSD(T) value with outer waters is ωB97M-V's, plus what CCSD(T) changes in the reaction without them, in which each proton is for this counted as H₃O⁺ less H₂O. There is none if a species has another form among the waters.", "free_energies": "All methods share the terms for nuclear motion: a rigid rotor with B3LYP-D4's unscaled harmonic vibrations, from differences of its forces, with Grimme's free-rotor entropy for modes under about 100 cm⁻¹. Small imaginary wavenumbers, which waters' nearly free turns often give, count as real. The terms include the spin's multiplicity and the symmetry number, which for a complex and its clusters is that of its donors on the nearest ideal polyhedron, halved if it's chiral and its ligand isn't. A linear complex has the whole molecule's, if that is larger. Other forms, conformers and orbital degeneracy aren't counted. Solutes are at 1 mol/L, and water is the pure liquid.", "energies": "Final energies are single points by PySCF, in the def2-TZVPD basis with density fitting, in SMD's continuum of water at 25 °C, with SMD18's radii for Br and I and at least 2 Å for each metal. Elements past Kr have def2's scalar-relativistic core potentials, and there is no other relativity, no spin–orbit coupling and no counterpoise correction. The second continuum is C-PCM, with 1.2 times the van der Waals radii (1.32 Å for H, and at least 2.4 Å for metals) and no surface tensions. The values in a vacuum are on the same structures. There most ions with two or more negative charges don't bind their last electrons, which only the basis holds in. Open shells are unrestricted. Several fillings of the centre's open shell were tried where its levels lie close.", "water": "With outer waters, a water molecule's chemical potential is the step from (H₂O)₁₂ to (H₂O)₁₃, by the means of about 16 searches of each. Without them, it's that of one molecule in the continuum, at 55.34 mol/L.", "properties": "Charges, spins and Wiberg's bond orders are of ωB97M-V's orbitals in SMD, in intrinsic atomic orbitals that are built on the free atoms' Hartree–Fock orbitals. The frontier levels are that calculation's too, where the lowest empty one is often a diffuse state, and the dipole is about the centre of mass.", "tests": "Of 464 species that were searched again with twice the starts, 13 came out over 14 kJ/mol lower with outer waters, which is 2.5 powers of ten in a constant, and 13 as much higher. The largest fall was 25 kJ/mol. Of 925 searches of outer waters on ions that had several, 1 ended over 25 kJ/mol above their middle one, or the lower of two. Such a stray is left out, but wouldn't be noticed in a complex with a ligand, which nearly always has only one. In 189 reactions with no outer waters, ωB97M-V/def2-QZVPPD was 2.9 kJ/mol from the main method on average (4.2% of their free energies' mean size). In 189 reactions with no outer waters, ωB97M-V by Psi4 was 0.9 kJ/mol from the main method on average (1.3% of their free energies' mean size).", "runs": "The runs below include those on rival forms, whose warnings needn't apply to the forms that are used."}, "results": [{"model": "with 12 outer waters", "equation": "[Ni(H₂O)₆]²⁺ + HS⁻ ⇌ [Ni(HS)(H₂O)₅]⁺ + H₂O", "known_error": "Against 553 binding constants that were measured, or follow from measured constants, ωB97M-V's values with 12 outer waters were 2.5 powers of ten off on average (50% of their mean size), with a mean error of +1.8. The other methods' average misses were: PBE0-D3(BJ) 3.3, r²SCAN-D4 2.9, CCSD(T) 2.5 (on 131). Between like-charged cases that differ only in the ion or the ligand, the 2741 changes were off by 67% of their measured mean size, and 92% of the 1754 of a power of ten or more had the right sign. Within one oxidation state, the 2708 changes were off by 67% of their measured mean size, and 92% of the 1736 of a power of ten or more had the right sign. The check of ωB97M-V, whose marks were 2 powers of ten, 50% and 85%, was missed. For the 270 with a ligand that we class, like this one, as binding by one donor, the mean error was +0.3, with a standard deviation of 1.9. For the 137 with this case's charges, the mean error was +1.3, with a standard deviation of 2.0. For the 43 with this ion, the mean error was +3.4, with a standard deviation of 2.5. For the 2 with this ligand, the mean error was −2.1.", "scatter": "Independent searches of one solute's outer waters scatter by about 6 kJ/mol, which here is a standard deviation of about 1.3 in the value.", "log₁₀ K of binding": {"ωB97M-V": 4.6, "PBE0-D3(BJ)": 5.5, "r²SCAN-D4": 5.0}, "agreement": "The 3 methods agree in sign, and span 0.9, or 20% of ωB97M-V's value. They share the structures and the model of the water, whose errors aren't in that spread."}, {"model": "with no outer waters", "equation": "[Ni(H₂O)₆]²⁺ + HS⁻ ⇌ [Ni(HS)(H₂O)₅]⁺ + H₂O", "known_error": "Against 553 binding constants that were measured, or follow from measured constants, ωB97M-V's values with no outer waters were 9.3 powers of ten off on average (185% of their mean size), with a mean error of +9.3. The other methods' average misses were: PBE0-D3(BJ) 10.0, r²SCAN-D4 10.1, LC-ωPBE-D3(BJ) 10.4, CCSD(T) 9.1 (on 188). Between like-charged cases that differ only in the ion or the ligand, the 2741 changes were off by 121% of their measured mean size, and 93% of the 1754 of a power of ten or more had the right sign. Within one oxidation state, the 2708 changes were off by 120% of their measured mean size, and 93% of the 1736 of a power of ten or more had the right sign. The check of ωB97M-V, whose marks were 2 powers of ten, 50% and 85%, was missed. For the 270 with a ligand that we class, like this one, as binding by one donor, the mean error was +6.9, with a standard deviation of 5.1. For the 137 with this case's charges, the mean error was +7.7, with a standard deviation of 4.2. For the 43 with this ion, the mean error was +9.3, with a standard deviation of 5.4. For the 2 with this ligand, the mean error was +5.8.", "log₁₀ K of binding": {"ωB97M-V": 10.6, "PBE0-D3(BJ)": 11.9, "r²SCAN-D4": 12.0, "LC-ωPBE-D3(BJ)": 12.6}, "agreement": "The 4 methods agree in sign, and span 2.0, or 19% of ωB97M-V's value. They share the structures and the model of the water, whose errors aren't in that spread.", "in_another_continuum": {"ωB97M-V in C-PCM": 10.6}}], "free_energy's_parts_kJ_per_mol": {"ωB97M-V energy in a vacuum": -872.5, "ωB97M-V SMD solvation": 812.0, "B3LYP-D4 nuclear motion, with spin and symmetry": 0.1, "total with no outer waters": -60.4, "ωB97M-V change to the model with outer waters": 34.3, "total with 12 outer waters": -26.1}, "species": [{"species": "[Ni(H₂O)₆]²⁺", "spin": "triplet", "spins_tried": ["triplet"], "ωB97M-V_⟨S²⟩": 2.003, "coordination_number": 6, "shape": "octahedral", "bonds_to_the_centre": [{"donor": "H₂O", "B3LYP-D4_lengths_Å": [2.083, 2.084, 2.085, 2.086, 2.086, 2.088], "ωB97M-V_bond_orders": [0.17, 0.17, 0.17, 0.17, 0.17, 0.16]}], "ωB97M-V_charges_e": {"Ni": 1.42, "H₂O, on average": 0.1}, "ωB97M-V_spin_on_the_centre": 1.78, "most_positive_proton": {"on": "O", "ωB97M-V_charge_e": 0.436, "B3LYP-D4_bond_length_Å": 0.972}, "ωB97M-V_levels_eV": {"highest filled": -11.33, "lowest empty": 0.349}, "ωB97M-V_dipole_D": 3.65, "ωB97M-V_SMD_solvation_energy_kJ_per_mol": -916.6, "B3LYP-D4_zero_point_energy_kJ_per_mol": 390.5, "B3LYP-D4_symmetric_stretch_of_the_bonds_to_the_centre_cm⁻¹": 361, "symmetry_number": 24, "searched": {"relaxations by the learned potential": 264, "constitutions ranked by DFT": 7, "forms that DFT began to relax": 5}, "its_clusters_with_outer_waters": [{"hydrogen_bonds_given_to_the_outer_waters": 12, "hydrogen_bonds_taken_from_them": 6, "ωB97M-V_charge_on_them_e": 0.51, "B3LYP-D4_bonds_to_the_centre_Å": {"H₂O": [2.1, 2.103, 2.104, 2.112, 2.113, 2.114]}, "ωB97M-V_chemical_potential_less_that_with_no_outer_waters_kJ_per_mol": -19.2}, {"hydrogen_bonds_given_to_the_outer_waters": 12, "hydrogen_bonds_taken_from_them": 5, "ωB97M-V_charge_on_them_e": 0.55, "B3LYP-D4_bonds_to_the_centre_Å": {"H₂O": [2.098, 2.099, 2.101, 2.102, 2.119, 2.124]}, "ωB97M-V_chemical_potential_less_that_with_no_outer_waters_kJ_per_mol": -19.9}, {"hydrogen_bonds_given_to_the_outer_waters": 12, "hydrogen_bonds_taken_from_them": 5, "ωB97M-V_charge_on_them_e": 0.56, "B3LYP-D4_bonds_to_the_centre_Å": {"H₂O": [2.079, 2.094, 2.108, 2.108, 2.121, 2.14]}, "ωB97M-V_chemical_potential_less_that_with_no_outer_waters_kJ_per_mol": -19.3}]}, {"species": "HS⁻", "spin": "singlet", "most_positive_proton": {"on": "S", "ωB97M-V_charge_e": 0.054, "B3LYP-D4_bond_length_Å": 1.35}, "ωB97M-V_most_negative_donor's_charge_e": -1.05, "ωB97M-V_levels_eV": {"highest filled": -7.471, "lowest empty": 1.565}, "ωB97M-V_dipole_D": 0.61, "ωB97M-V_SMD_solvation_energy_kJ_per_mol": -258.4, "B3LYP-D4_zero_point_energy_kJ_per_mol": 15.7, "symmetry_number": 1, "searched": {"relaxations by the learned potential": 88, "constitutions ranked by DFT": 1, "forms that DFT began to relax": 1}, "its_clusters_with_outer_waters": [{"hydrogen_bonds_given_to_the_outer_waters": 0, "hydrogen_bonds_taken_from_them": 3, "ωB97M-V_charge_on_them_e": -0.3, "ωB97M-V_chemical_potential_less_that_with_no_outer_waters_kJ_per_mol": -22.0}, {"hydrogen_bonds_given_to_the_outer_waters": 0, "hydrogen_bonds_taken_from_them": 4, "ωB97M-V_charge_on_them_e": -0.29, "ωB97M-V_chemical_potential_less_that_with_no_outer_waters_kJ_per_mol": -28.2}, {"hydrogen_bonds_given_to_the_outer_waters": 0, "hydrogen_bonds_taken_from_them": 4, "ωB97M-V_charge_on_them_e": -0.34, "ωB97M-V_chemical_potential_less_that_with_no_outer_waters_kJ_per_mol": -20.1}]}, {"species": "[Ni(HS)(H₂O)₅]⁺", "spin": "triplet", "spins_tried": ["triplet"], "ωB97M-V_⟨S²⟩": 2.004, "coordination_number": 6, "shape": "octahedral", "opposite_each_other": ["HS and H₂O", "H₂O and H₂O", "H₂O and H₂O"], "bonds_to_the_centre": [{"donor": "HS", "B3LYP-D4_lengths_Å": [2.379], "ωB97M-V_bond_orders": [0.38]}, {"donor": "H₂O", "B3LYP-D4_lengths_Å": [2.113, 2.115, 2.12, 2.126, 2.144], "ωB97M-V_bond_orders": [0.15, 0.15, 0.15, 0.15, 0.13]}], "ωB97M-V_charges_e": {"Ni": 1.32, "HS": -0.73, "H₂O, on average": 0.08}, "ωB97M-V_spin_on_the_centre": 1.74, "most_positive_proton": {"on": "O", "ωB97M-V_charge_e": 0.432, "B3LYP-D4_bond_length_Å": 0.972}, "ωB97M-V_levels_eV": {"highest filled": -8.363, "lowest empty": 0.453}, "ωB97M-V_dipole_D": 7.98, "ωB97M-V_SMD_solvation_energy_kJ_per_mol": -332.2, "B3LYP-D4_zero_point_energy_kJ_per_mol": 346.3, "symmetry_number": 4, "searched": {"relaxations by the learned potential": 132, "constitutions ranked by DFT": 7, "forms that DFT began to relax": 6}, "B3LYP-D4_harmonic_wavenumbers_cm⁻¹": "53 88 104 114 117 119 132 143 153 155 158 162 166 184 219 227 252 298 313 321 323 433 460 471 475 495 543 558 568 572 585 587 1563 1568 1576 1581 1586 2656 3727 3730 3750 3752 3756 3807 3810 3824 3826 3832", "B3LYP-D4_atoms_Å": "Ni 0.000 0.000 0.000; S 1.304 0.453 -1.937; O -0.223 -2.033 -0.529; O -1.244 -0.437 1.691; O 1.604 -0.489 1.296; O -1.837 0.420 -0.984; O 0.120 2.001 0.676; H 2.083 0.300 1.599; H -0.079 -2.661 0.199; H -2.094 0.031 1.663; H 0.472 2.531 -0.060; H -1.815 1.203 -1.557; H -0.846 -0.193 2.542; H -0.736 2.404 0.900; H 0.460 -2.235 -1.190; H -2.130 -0.306 -1.559; H 2.525 0.424 -1.368; H 2.280 -1.048 0.879", "its_clusters_with_outer_waters": [{"hydrogen_bonds_given_to_the_outer_waters": 9, "hydrogen_bonds_taken_from_them": 4, "ωB97M-V_charge_on_them_e": 0.34, "B3LYP-D4_bonds_to_the_centre_Å": {"HS": [2.445], "H₂O": [2.089, 2.106, 2.119, 2.125, 2.162]}, "ωB97M-V_chemical_potential_less_that_with_no_outer_waters_kJ_per_mol": -17.6}], "the_first_cluster's_B3LYP-D4_atoms_Å": "Ni 0.000 0.000 0.000; S 1.209 0.622 -2.032; O 0.046 -2.053 -0.382; O -1.136 -0.524 1.763; O 1.776 -0.099 1.163; O -1.868 0.013 -0.999; O -0.350 2.015 0.502; H 2.256 0.768 1.168; H -0.383 -2.633 0.284; H -1.880 0.098 1.978; H 0.287 2.658 0.127; H -2.085 0.884 -1.364; H -0.553 -0.534 2.557; H -0.489 2.283 1.443; H 0.834 -2.529 -0.744; H -1.896 -0.618 -1.768; H 2.452 0.277 -1.646; H 2.433 -0.737 0.782; O -0.907 2.859 3.040; H -0.326 2.533 3.778; H -0.968 3.820 3.146; O -3.059 1.244 2.496; H -2.395 1.932 2.739; H -3.544 1.616 1.744; O 0.640 1.790 4.981; H 0.810 0.908 4.568; H 1.513 2.203 5.068; O 3.742 -1.604 0.005; H 4.283 -0.809 -0.245; H 4.301 -2.122 0.604; O 0.778 -2.012 -3.706; H 0.958 -1.123 -3.298; H 1.031 -1.924 -4.638; O 0.866 -0.576 3.654; H 1.383 -0.481 2.814; H 1.135 -1.418 4.050; O 5.034 0.725 -0.510; H 4.947 1.020 -1.430; H 4.447 1.326 0.007; O -1.917 -1.803 -3.012; H -1.001 -1.934 -3.353; H -2.442 -1.547 -3.786; O 1.632 3.473 -0.791; H 1.640 4.303 -1.291; H 1.570 2.738 -1.452; O 3.235 2.199 0.999; H 3.506 2.704 1.780; H 2.737 2.824 0.421; O 2.173 -3.260 -1.568; H 2.840 -2.645 -1.187; H 1.909 -2.886 -2.433; O -1.464 -3.242 1.623; H -1.567 -2.273 1.770; H -2.316 -3.538 1.267"}], "run_times": ["a search by a learned potential (OrbMol-v2, with a cheap continuum), with single points by B3LYP-D4 in C-PCM water in PySCF, 3 runs (2 to 19 atoms): 18 to 114 s each on 8 vCPUs (AMD EPYC, Intel Xeon).", "relaxation of the likeliest forms by B3LYP-D4 in C-PCM water, in PySCF, 2 runs (18 to 19 atoms): 481 to 499 s each on 8 vCPUs (AMD EPYC).", "a search by a learned potential (OrbMol-v2, with a cheap continuum), with single points and forces by B3LYP-D4 in C-PCM water in PySCF, 2 runs (18 to 19 atoms): 189 to 291 s each on 8 vCPUs (AMD EPYC).", "relaxation of the likeliest forms by B3LYP-D4 in C-PCM water, in PySCF, 2 runs (2 to 3 atoms): 17 to 21 s each on 4 vCPUs (AMD EPYC).", "vibrations by B3LYP-D4 in C-PCM water, in PySCF, 2 runs (2 to 3 atoms): 5 to 6 s each on 4 vCPUs (AMD EPYC, Intel Xeon).", "def2-TZVPD single points in PySCF, in four functionals in SMD water, and in ωB97M-V also in C-PCM and a vacuum, 9 runs (2 to 19 atoms): 10 to 470 s each on 4 vCPUs (AMD EPYC).", "vibrations by B3LYP-D4 in C-PCM water, in PySCF, 2 runs (18 to 19 atoms): 258 to 297 s each on 16 vCPUs (AMD EPYC).", "a search of outer waters by a learned potential (OrbMol-v2, with a cheap continuum), 7 runs (38 to 55 atoms): 483 to 1,250 s each on 32 vCPUs (AMD EPYC, Intel Xeon).", "relaxation with outer waters by B3LYP-D4 in C-PCM water, in PySCF, 7 runs (38 to 55 atoms): 238 to 1,501 s each on 16 vCPUs (AMD EPYC, Intel Xeon).", "vibrations with outer waters by B3LYP-D4 in C-PCM water, in PySCF, 15 runs (38 to 55 atoms): 529 to 2,400 s each on 32 vCPUs (AMD EPYC, Intel Xeon).", "def2-TZVPD single points in PySCF, in three functionals in SMD water, 4 runs (54 to 55 atoms): 1,381 to 1,486 s each on 16 vCPUs (AMD EPYC, Intel Xeon).", "def2-TZVPD single points in PySCF, in three functionals in SMD water, 3 runs (38 atoms): 449 to 852 s each on 8 vCPUs (AMD EPYC)."]}